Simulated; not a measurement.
{"material": "amorphous B₂₆Si₂₆Al₂₅Ba₂₃ oxide", "family": "silicate glasses and oxynitrides", "design": {"base": "Si", "second": "B", "second_percent": 26, "third": "Al", "third_percent": 25, "fourth": "Ba", "fourth_percent": 23, "nitrogen": 0}, "nominal_atomic_percent": {"Al": 9.94, "B": 10.34, "Ba": 9.15, "O": 60.24, "Si": 10.34}, "method": "One cell of this glass, which learned potentials quenched from the melt and DFT then relaxed. One cell's values scatter about the glass's. Springs kept the hot anions from pairing. So fast a quench leaves more disorder than a real glass has, and the composition may really crystallise or unmix. VASP then calculated the cells in r²SCAN+rVV10 at one k-point, without spin. A cell counts as relaxed if no force is over 0.15 eV/Å. A learned potential proposes how the ions follow a strain or a field, and directions in which it slides are pinned. That can leave one cell's modulus a fifth too high. The moduli are Voigt's averages, an upper bound. Neighbours are counted within 1.32 times the cation's usual distance to its three nearest anions, and their means are over the cations. The mean bond length averages each kind of bond's median. The formation energy is from the elements' crystals and molecules, whose runs had their own cutoff and k-meshes, with no correction. The electrons' responses are plain r²SCAN's. The spectrum is of independent electrons on a finer mesh, with the empty bands raised by HSE06's shift. Tauc's line is fitted where α is 30,000 to 200,000 per cm, and no gap is given where it ends well below the cells' lowest transitions. The index is at 633 nm, from ε∞ in a finite field, with that spectrum's dispersion.", "check_against_measurements": {"summary": "Against measurements on dense films and bulk glasses of oxides and oxynitrides, this method's mean error, and its root-mean-square error in a change, were: density 1% low and 5% (45 cases); Young's modulus 18% low and 21% (29 cases); index 1% high and 3% (34 cases); dielectric constant κ 3% low and 37% (76 cases); Tauc gap 13% low and 23% (31 cases, and 1 with no value). Over amorphous materials of all sorts, they were 1% high and 2% for 50 bond lengths, and 1% high and 13% for 53 coordination numbers. No formation energy or thermal conductivity was compared.", "properties": {"density": {"bar": "met", "least_change_taken_as_resolved": "12%"}, "Young's modulus": {"bar": "missed, with an error in a change of 21% (23% among films), against a bar of 11% and 64% for predicting no change", "least_change_taken_as_resolved": "26%"}, "refractive index": {"bar": "missed, with an error in a change of 4.1% among films, against a bar of 3.5% and 19% for predicting no change", "least_change_taken_as_resolved": "7%"}, "dielectric constant κ": {"bar": "missed, with an error in a change of 37% (45% among films), against a bar of 15% and 90% for predicting no change", "least_change_taken_as_resolved": "57%"}, "Tauc gap": {"bar": "missed, with an error in a change of 23%, against a bar of 9% and 39% for predicting no change", "least_change_taken_as_resolved": "26%"}, "mean bond length": {"bar": "missed, with an error in a change of 2.7% among films, against a bar of 2% and 22% for predicting no change", "least_change_taken_as_resolved": "4%"}, "mean coordination number": {"bar": "missed, with an error in a change of 13% (15% among films), against a bar of 10% and 69% for predicting no change", "least_change_taken_as_resolved": "17%"}}}, "atoms_in_the_cell": {"Al": 10, "B": 10, "Ba": 9, "O": 61, "Si": 11}, "density_g_per_cm3": 3.148, "youngs_modulus_gpa": 48.619, "mean_coordination": 4.5, "mean_bond_length_angstrom": 2.06, "formation_energy_ev_per_atom": -3.041, "static_dielectric_constant": 6.983, "refractive_index": 1.571, "tauc_gap_ev": 6.193, "bulk_modulus_gpa": 41.833, "shear_modulus_gpa": 18.609, "electronic_dielectric_constant": 2.43, "hse06_gap_between_levels_at_gamma_ev": 5.288, "failures": [], "structure_from_the_learned_potential": {"cubic_cell_side_angstrom": 11.536, "positions_angstrom": {"Al": [[8.764, 2.591, 3.353], [5.732, 8.31, 6.197], [8.548, 7.662, 1.786], [4.918, 9.051, 1.198], [2.424, 4.271, 7.929], [8.532, 0.6, 8.842], [0.308, 11.06, 2.215], [3.075, 1.414, 7.422], [1.894, 10.407, 5.832], [5.999, 4.431, 3.979]], "B": [[8.528, 1.848, 11.138], [11.126, 11.31, 4.813], [8.27, 5.191, 2.86], [10.165, 4.62, 4.16], [9.226, 0.406, 1.404], [2.221, 11.16, 0.217], [10.232, 6.384, 8.734], [6.244, 10.948, 5.864], [6.814, 8.505, 11.129], [0.664, 4.624, 5.581]], "Ba": [[10.16, 9.251, 10.567], [6.486, 5.04, 11.093], [5.946, 0.833, 0.813], [2.447, 1.937, 3.971], [9.274, 9.2, 6.606], [2.769, 2.749, 11.071], [8.1, 5.452, 6.765], [11.041, 2.83, 8.439], [4.555, 9.657, 9.239]], "O": [[3.112, 10.368, 4.531], [10.271, 3.493, 3.435], [8.537, 0.507, 0.194], [2.552, 7.173, 5.072], [0.984, 7.628, 0.627], [3.399, 0.008, 11.272], [8.042, 8.244, 0.208], [8.749, 1.144, 2.443], [7.706, 8.27, 3.203], [5.628, 11.243, 4.665], [4.372, 7.6, 6.99], [0.171, 10.249, 5.428], [7.561, 3.974, 3.066], [6.226, 6.145, 3.999], [10.857, 4.859, 5.337], [2.224, 7.779, 9.877], [5.519, 7.62, 1.941], [9.024, 1.543, 7.377], [1.955, 6.6, 7.559], [1.992, 0.451, 6.518], [5.29, 8.626, 4.398], [11.43, 6.89, 9.349], [9.391, 7.336, 8.31], [7.273, 7.658, 6.266], [7.83, 2.812, 0.158], [10.245, 7.879, 1.789], [9.872, 0.159, 5.269], [7.467, 11.485, 6.145], [9.162, 5.542, 3.893], [6.815, 0.605, 9.244], [3.215, 5.862, 2.84], [0.189, 0.404, 3.752], [0.742, 9.42, 2.524], [8.113, 5.917, 1.761], [1.071, 4.172, 6.764], [4.728, 10.319, 2.406], [4.337, 4.648, 0.669], [5.194, 2.383, 10.376], [6.266, 7.735, 10.198], [1.841, 5.021, 9.455], [1.494, 10.036, 11.161], [9.222, 1.842, 9.955], [4.072, 4.585, 7.484], [4.36, 0.724, 8.405], [10.285, 11.106, 1.424], [1.573, 4.787, 4.562], [5.992, 4.065, 5.665], [5.987, 2.79, 7.889], [3.965, 2.344, 6.168], [8.252, 2.258, 4.969], [2.269, 9.112, 6.924], [1.562, 0.29, 1.236], [5.728, 10.01, 6.703], [2.25, 2.577, 8.452], [9.283, 10.605, 8.741], [4.695, 3.686, 3.145], [3.525, 8.61, 0.346], [10.022, 5.06, 8.603], [2.401, 3.437, 1.984], [6.114, 9.67, 0.055], [0.75, 6.848, 3.161]], "Si": [[2.06, 8.5, 11.34], [0.272, 7.966, 2.083], [1.452, 6.556, 9.127], [6.242, 7.61, 3.362], [8.655, 1.044, 5.9], [5.585, 1.638, 9.01], [3.65, 4.443, 2.095], [4.593, 10.151, 3.995], [4.986, 3.463, 6.764], [2.808, 7.634, 6.613], [2.045, 6.205, 3.876]]}}, "structure_relaxed_by_dft": {"cubic_cell_side_angstrom": 11.521, "positions_angstrom": {"Al": [[8.736, 2.578, 3.298], [5.735, 8.287, 6.211], [8.546, 7.678, 1.779], [4.917, 9.057, 1.208], [2.406, 4.26, 7.903], [8.509, 0.639, 8.822], [0.316, 11.034, 2.203], [3.06, 1.39, 7.401], [1.863, 10.357, 5.837], [5.987, 4.409, 3.949]], "B": [[8.504, 1.858, 11.153], [11.108, 11.304, 4.812], [8.245, 5.195, 2.818], [10.148, 4.605, 4.11], [9.214, 0.375, 1.397], [2.246, 11.121, 0.221], [10.208, 6.39, 8.716], [6.245, 10.943, 5.873], [6.827, 8.539, 11.117], [0.647, 4.594, 5.572]], "Ba": [[10.166, 9.251, 10.505], [6.469, 5.058, 11.105], [5.932, 0.835, 0.813], [2.417, 1.935, 3.973], [9.252, 9.215, 6.583], [2.741, 2.732, 11.047], [8.126, 5.414, 6.693], [11.031, 2.839, 8.5], [4.563, 9.655, 9.238]], "O": [[3.091, 10.299, 4.554], [10.247, 3.48, 3.378], [8.527, 0.496, 0.184], [2.57, 7.145, 5.079], [1.018, 7.579, 0.65], [3.435, 11.499, 11.273], [8.054, 8.313, 0.226], [8.738, 1.092, 2.453], [7.71, 8.262, 3.208], [5.593, 11.234, 4.689], [4.366, 7.604, 7.012], [0.147, 10.217, 5.41], [7.539, 3.974, 3.023], [6.223, 6.12, 3.973], [10.829, 4.834, 5.3], [2.246, 7.725, 9.873], [5.527, 7.629, 1.946], [8.981, 1.616, 7.376], [1.954, 6.549, 7.557], [1.973, 0.423, 6.507], [5.292, 8.612, 4.413], [11.416, 6.869, 9.347], [9.389, 7.369, 8.302], [7.273, 7.625, 6.229], [7.828, 2.812, 0.239], [10.243, 7.859, 1.787], [9.888, 0.219, 5.307], [7.47, 11.494, 6.122], [9.148, 5.532, 3.844], [6.798, 0.604, 9.235], [3.208, 5.847, 2.833], [0.184, 0.398, 3.735], [0.76, 9.398, 2.518], [8.094, 5.935, 1.722], [1.032, 4.14, 6.762], [4.704, 10.308, 2.425], [4.302, 4.638, 0.652], [5.183, 2.388, 10.362], [6.298, 7.756, 10.182], [1.824, 4.978, 9.451], [1.52, 9.993, 11.145], [9.168, 1.879, 9.953], [4.043, 4.577, 7.424], [4.343, 0.713, 8.391], [10.285, 11.069, 1.401], [1.578, 4.765, 4.57], [5.981, 4.041, 5.633], [5.962, 2.773, 7.86], [3.949, 2.315, 6.144], [8.244, 2.289, 4.933], [2.217, 9.066, 6.94], [1.568, 0.277, 1.222], [5.763, 9.987, 6.715], [2.253, 2.564, 8.425], [9.292, 10.644, 8.702], [4.676, 3.665, 3.124], [3.546, 8.571, 0.351], [9.977, 5.066, 8.573], [2.374, 3.421, 1.977], [6.097, 9.691, 0.061], [0.742, 6.833, 3.191]], "Si": [[2.081, 8.454, 11.333], [0.284, 7.939, 2.09], [1.45, 6.52, 9.127], [6.244, 7.602, 3.373], [8.643, 1.092, 5.895], [5.566, 1.634, 8.996], [3.626, 4.427, 2.081], [4.574, 10.127, 4.014], [4.969, 3.444, 6.73], [2.802, 7.604, 6.624], [2.049, 6.184, 3.884]]}}, "run_times": ["melt and quench on the learned potential PET-MAD-S 1.6 (with VASP's single points, to correct its pressure), 6 runs (98 to 101 atoms): 8,030 to 15,821 s each on 4 vCPUs (AMD EPYC).", "r²SCAN+rVV10 relaxation in VASP, 6 runs (98 to 101 atoms): 317 to 1,574 s each on 16 vCPUs (AMD EPYC).", "r²SCAN response to a field in VASP, 4 runs (98 to 101 atoms): 1,480 to 4,605 s each on 16 vCPUs (AMD EPYC).", "r²SCAN+rVV10 force constants in VASP, 4 runs (98 to 101 atoms): 437 to 601 s each on 16 vCPUs (AMD EPYC).", "r²SCAN+rVV10 elastic constants in VASP, 6 runs (98 to 101 atoms): 736 to 1,916 s each on 16 vCPUs (AMD EPYC, Intel Xeon).", "HSE06 levels in VASP, 4 runs (98 to 101 atoms): 160 to 342 s each on 16 vCPUs (AMD EPYC, Intel Xeon).", "r²SCAN optical spectrum in VASP, 4 runs (98 to 101 atoms): 662 to 1,482 s each on 16 vCPUs (AMD EPYC)."]}